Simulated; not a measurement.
{"formula": "BaSrMgWO6", "space_group": "F-43m", "property": "effective masses", "method": {"name": "r²SCAN without spin–orbit coupling or phonons, as the bare bands' conductivity masses, averaged over each edge's carriers at 300 K", "program": "The DFT code and BoltzTraP2 26.3.1", "known_error": "In our tests against HSE06 with spin–orbit coupling, r²SCAN's mean masses were 8% off for the electrons of 12 semiconductors and 13% off for the holes of nine, which were mostly too light."}, "notes": ["The distance to the next band is the least at one k-point, among the states within 0.1 eV of the edge.", "The remaining notes are on the crystal's structure and ground state.", "In a wide-gap oxide of Ti, V, Nb, Ta, Mo or W, the gap in r²SCAN is typically 0 to 15% below the measured edge of absorption, by our tests."], "values": {"electron_mass_mₑ": 1.2, "electron_density_of_states_mass_mₑ": 3.3, "effective_density_of_conduction_states_at_300_K_per_cm3": 1.5e+20, "conduction_bottom_at": "X", "distance_to_the_next_conduction_band_eV": 0.6, "hole_mass_mₑ": 2.1, "hole_density_of_states_mass_mₑ": 6.5, "effective_density_of_valence_states_at_300_K_per_cm3": 4.2e+20, "valence_top_at": "Γ", "distance_to_the_next_valence_band_eV": 0.0}, "structure": {"cell": {"a": 8.017}, "sites": [["Ba", "4a", 0, 0, 0], ["Sr", "4b", 0.5, 0.5, 0.5], ["Mg", "4c", 0.25, 0.25, 0.25], ["W", "4d", 0.75, 0.75, 0.75], ["O", "24g", 0.5101, 0.25, 0.25]], "relaxed_in": "r²SCAN", "starting_structure": "a calculated one from the Materials Project"}, "ground_state": {"method": "r²SCAN", "program": "dft", "energy_above_hull_meV_per_atom": 11, "magnetic_order": "none"}, "notes_on_the_results": {"notes": ["Three bands meet at the valence top."]}, "run_times": {"this_property": ["r²SCAN single point with band energies, 2 runs (10 atoms, 4×4×4 k-mesh): 9 s (bands at 22 k-points) and 20 s (bands at 122 k-points) on 4 vCPUs (AMD EPYC).", "r²SCAN single point with band energies, 3 runs (10 atoms, 4×4×4 k-mesh): from 15 s (bands at 201 k-points) to 19 s (bands at 320 k-points) on 16 vCPUs (AMD EPYC), summing to 49 s.", "BoltzTraP2, band interpolation and Boltzmann transport (10 atoms, 9 bands, 317 irreducible k-points): 9 s on 4 vCPUs (Intel Xeon).", "Together these used 16 vCPU-minutes."]}}